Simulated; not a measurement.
{"formula": "YPuNBr3", "space_group": "C2/m", "property": "relaxed structure and formation energy", "method": {"name": "r²SCAN+rVV10", "program": "dft", "known_error": "On compounds of Pa to Cm in our tests, with or without rVV10, it missed over 50 measured formation enthalpies by 0.07 to 0.08 eV per atom and 147 volumes by 2.2% on average."}, "notes": ["A learned potential took the relaxation's first steps, and DFT finished it. No distortion of lower symmetry was looked for, except any that an order of spins or orbitals brings, so the crystal may be unstable against one.", "The values with spin–orbit coupling rest on a further run, with no atom moved and the spins started along c. All the others leave it out. With Pa to Cm we haven't tested the coupling's effect on the formation energy against measurement, and it can differ much between functionals and between programs.", "The hull is built from a list of measured and predicted phases of these elements, in the same method. Most of those were relaxed by a learned potential and then loosely by DFT, which in a few left the potential's cell as it was.", "In our tests the cohesive energies of 22 transition metals missed by 0.4 eV per atom on average, and a compound carries its elements' errors in proportion.", "In our tests the cohesive energies of Th to Cm missed by up to 1 eV per atom.", "The density takes Pu's mass number as 244.", "A label such as Br1 counts that element's sites, in the structure's order.", "Our list of phases has no other structure of this formula, so none was compared.", "A partly filled 5f shell has several states in r²SCAN, and a calculation can end in one that is up to 0.1 eV per atom above the lowest, with another gap and another ranking of the magnetic orders.", "The moments on plutonium are the spins alone, without the orbital moment, which opposes the spin and is usually as large or larger. The real moments on plutonium, and their order, may be quite different, or they may vanish. With five 5f electrons plutonium's real moment is about 1 μB at most, and with six it is zero, so a larger spin here doesn't mean a larger real moment.", "Plutonium has no stable isotope, so this crystal is radioactive.", "With spin–orbit coupling a gap in r²SCAN+rVV10 is usually too narrow, so it needn't be nearer the real one than the gap without.", "r²SCAN+rVV10 can choose the wrong magnetic order, or give one to a crystal that really has none."], "caution": "Some of these results are doubtful; see the notes after them.", "structure": {"cell": {"a": 16.92, "b": 3.889, "c": 11.074, "beta": 120.72}, "sites": [["Y", "4i", 0.0812, 0, 0.4547], ["Pu", "4i", 0.367, 0, 0.2147], ["N", "4i", 0.0729, 0, 0.6522], ["Br", "4i", 0.1593, 0, 0.0163], ["Br", "4i", 0.2763, 0, 0.3861], ["Br", "4i", 0.4475, 0, 0.757]], "relaxed_in": "r²SCAN+rVV10", "before_relaxation": {"source": "a calculated one from the Open Quantum Materials Database", "space_group": "C2/m", "cell": {"a": 18.476, "b": 3.871, "c": 11.632, "beta": 124.69}, "sites": [["Y", "4i", 0.0746, 0, 0.4598], ["Pu", "4i", 0.3661, 0, 0.2162], ["N", "4i", 0.0747, 0, 0.6549], ["Br", "4i", 0.1668, 0, 0.0105], ["Br", "4i", 0.2857, 0, 0.383], ["Br", "4i", 0.4596, 0, 0.7503]]}}, "values": {"formation_energy_eV_per_atom": -1.995, "energy_above_hull_meV_per_atom": 11, "cohesive_energy_eV_per_atom": 4.88, "band_gap_eV": 0.61, "gap_is_direct": false, "least_direct_gap_eV": 0.69, "density_g_per_cm3": 6.22, "volume_Å3_per_atom": 26.1, "magnetic_order": "antiferromagnetic", "kind_of_order_is_decided_in_this_method": true, "net_moment_μB_per_formula_unit": 0.0, "formation_energy_with_spin_orbit_eV_per_atom": -1.982, "band_gap_with_spin_orbit_eV": 0.43, "dimensions_of_bonding": 2, "is_polar": false, "nearest_neighbours_Å": {"Y–N": 2.25, "Pu–N": 2.34, "Y–Br": 2.89, "Pu–Br": 2.99}, "neighbours": {"Y": "2 N at 2.25 and 2.26 Å (83° apart), 5 Br (4 at 2.89 and 1 at 3.75 Å), 1 Y at 3.37 Å and 4 Pu (2 at 3.76 and 2 at 3.83 Å)", "Pu": "2 N at 2.34 Å (113° apart) and 5 Br (2 at 2.99, 1 at 3.05 and 2 at 3.06 Å)", "N": "2 Y at 2.25 and 2.26 Å and 2 Pu at 2.34 Å", "Br1": "3 Pu (1 at 3.05 and 2 at 3.06 Å)", "Br2": "3 Y (2 at 2.89 and 1 at 3.75 Å) and 1 Pu at 2.99 Å", "Br3": "2 Y at 2.89 Å and 1 Pu at 2.99 Å"}, "shortest_distances_of_other_pairs_Å": {"Pu–Pu": 3.89}, "lowest_mixture_of_other_formulas": [{"formula": "Y2NBr3", "space_group": "P-1", "share_of_atoms": 0.5, "formation_energy_eV_per_atom": -2.134, "structure_is_by_analogy": true}, {"formula": "Pu2NBr3", "space_group": "C2/m", "share_of_atoms": 0.5, "formation_energy_eV_per_atom": -1.878, "structure_is_from": "Alexandria"}], "energy_above_that_mixture_meV_per_atom": 11}, "notes_on_the_results": {"notes": ["Through its 2 N and 5 Br, Y shares edges with 5 Y and 4 Pu, and a corner with 1 Pu. Through its 2 N and 5 Br, Pu shares edges with 4 Y and 4 Pu, and a corner with 1 Y.", "The strongest bonds, judged by their lengths, form layers, and the shortest contact between those is Br–Br at 3.64 Å.", "The formation energy is relative to hcp Y (ferromagnetic in r²SCAN+rVV10, unlike the real metal; the moments lower that metal by about 40 meV per Y atom), distorted δ-Pu (not its usual form, antiferromagnetic in r²SCAN+rVV10, unlike the real metal), N₂ molecules and solid Br₂.", "Against the structure on which the magnetic orders were first compared, the lowest one's relaxation strains the crystal by up to 1.0% and shifts atoms by up to 0.05 Å.", "The band gap is indirect, from a point near k = (0.02, 0.42, −0.5) to the zone-boundary point k = (1, 0, 0). The least direct gap lies at the zone-boundary point k = (1, 0, 0). r²SCAN puts the filled 5f levels of plutonium too high and the empty ones too low, so the real gap may be much wider than r²SCAN's, as it was by 1.5 to 2 eV in our tests of three dioxides. Here k is in the reciprocal axes of the conventional cell.", "Spin–orbit coupling changes the gap by at most a third, and on average narrows the direct gaps by under a third of the least one, so the bands are taken not to be inverted by it."]}, "run_times": {"relaxation_and_ground_state": ["The learned potential PET-OMat, first guess at the structure, which DFT may not use (12 atoms): 11 s on 4 vCPUs (AMD EPYC).", "r²SCAN+rVV10 single point, 3 runs (12 atoms, spin-polarised): from 97 s (40 k-points, light settings) to 7.8 min (36 k-points) on 4 vCPUs (Intel Xeon), summing to 12 min.", "r²SCAN+rVV10 single point, 22 runs (spin-polarised): from 27 s (12 atoms, 48 k-points, light settings) to 6.4 min (24 atoms, 40 k-points, light settings) on 16 vCPUs, summing to 29 min.", "r²SCAN+rVV10 relaxation, 7 runs (12 atoms, spin-polarised): from 2.4 min (144 k-points, 2 steps) to 9.4 min (81 k-points, 10 steps) on 16 vCPUs (Intel Xeon), summing to 37 min.", "r²SCAN+rVV10 single point with band energies, 3 runs (12 atoms, spin-polarised): from 92 s (40 k-points, bands at 12 k-points) to 4.0 min (144 k-points, bands at 132 k-points) on 16 vCPUs (Intel Xeon), summing to 8.6 min.", "r²SCAN+rVV10+SOC single point with band energies, 2 runs (12 atoms, 40 k-points): 4.1 min (bands at 12 k-points) and 21 min (with a search for the band edges over many further k-points) on 16 vCPUs (Intel Xeon).", "Together these used 27 vCPU-hours."]}}